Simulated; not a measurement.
{"formula": "RbTl5Br6", "space_group": "C2/m", "property": "orbital make-up of the electronic states", "method": {"name": "r²SCAN+rVV10, with Löwdin's projections of the states", "program": "our DFT code", "known_error": "In our tests on 61 crystals, our DFT code and VASP agreed within 0.05 eV on a centre and 1 point on a share nine times in ten, but another choice of orbitals often changes a share by 10 to 60% of itself, and typically moves a centre by 0.1 eV, or by 0.3 for an early metal's d and 0.7 for a metal's p."}, "notes": ["Our DFT code projects the states on free atoms' orbitals, made orthogonal by Löwdin's method, and our own script averages over energy, so counts and shares are approximate.", "A shell's centre is the mean energy of the middle 80% of its filled states, over all its element's atoms, and its marks are the means around their 10% and 90% points. Its count includes its share of the bonds, so a formally empty shell has one too.", "Energies are from the valence-band top, and states are counted down to −17 eV. A shell may have gaps between its marks, so its centre is a mean and needn't be a level. Weight in a distant band can pull a mark far out, and the centre too.", "The shares of the highest filled and the lowest empty state are means over any states that are degenerate with them. Those within 0.3 eV can differ, since a flatter band nearby can outweigh that state.", "The rest of the states lies in shells that aren't named, such as most elements' outer s, or in no orbital, as between the atoms. Most metals' empty p shells aren't projected on, so their neighbours' counts and shares take in part of that weight.", "These states are calculated without spin–orbit coupling, which would split Br 4p, Rb 4p and Tl 6p.", "The remaining notes are on the crystal's structure and ground state.", "Without spin–orbit coupling, the gap in r²SCAN+rVV10 of a halide of Tl or Pb is typically about 10% too narrow.", "With spin–orbit coupling a gap in r²SCAN+rVV10 is usually too narrow, so it needn't be nearer the real one than the gap without."], "values": {"filled_shells": {"Rb 4p": {"electrons_per_atom": 6.0, "centre_eV": -9.9, "lower_mark_eV": -9.9, "upper_mark_eV": -9.9}, "Tl 6s": {"electrons_per_atom": 2.0, "centre_eV": -3.74, "lower_mark_eV": -4.9, "upper_mark_eV": -0.5}, "Tl 6p": {"electrons_per_atom": 0.8, "centre_eV": null, "lower_mark_eV": null, "upper_mark_eV": -1.4}, "Br 4p": {"electrons_per_atom": 5.4, "centre_eV": -1.8, "lower_mark_eV": -3.4, "upper_mark_eV": -0.7}}, "shares_within_0.3_eV_of_the_valence_band_top_percent": {"Br 4p": 64, "Tl 6s": 33, "Tl 6p": 2, "the rest": 1}, "shares_within_0.3_eV_of_the_conduction_band_bottom_percent": {"Tl 6p": 82, "Br 4p": 3, "Tl 6s": 1, "the rest": 14}, "shares_of_the_highest_filled_state_percent": {"Br 4p": 63, "Tl 6s": 35, "Tl 6p": 1, "the rest": 1}, "shares_of_the_lowest_empty_state_percent": {"Tl 6p": 85, "Br 4p": 1, "the rest": 14}}, "structure": {"cell": {"a": 8.134, "b": 14.083, "c": 8.135, "beta": 109.46}, "sites": [["Rb", "2a", 0, 0, 0], ["Tl", "2d", 0, 0.5, 0.5], ["Tl", "4g", 0, 0.3326, 0], ["Tl", "4h", 0, 0.165, 0.5], ["Br", "4i", 0.2558, 0, 0.7509], ["Br", "8j", 0.2462, 0.331, 0.7466]], "relaxed_in": "r²SCAN+rVV10", "starting_structure": "a calculated one from the Alexandria database"}, "ground_state": {"method": "r²SCAN+rVV10", "program": "our DFT code", "energy_above_hull_meV_per_atom": 30, "magnetic_order": "none"}, "notes_on_the_results": {"notes": ["Part of Tl 6p lies far down, among the s bands, which pull its lower mark down to −14.1 eV, and can pull its centre too, which comes out at −3.94 eV, so neither is given as a value.", "The highest energy at which Rb 4p holds most of the states is −9.87 eV, and the next band begins 4.75 eV above that."]}, "run_times": {"this_property": ["Our DFT code, r²SCAN+rVV10 single point with density of states (12 atoms, 4×4×4 k-mesh, 648-point k-mesh for the density of states): 26 s on 16 vCPUs (AMD EPYC)."]}}